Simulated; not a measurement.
{"formula": "Mg3HgO4", "space_group": "Pmn2_1", "property": "effective masses", "method": {"name": "r²SCAN without spin–orbit coupling or phonons, as the bare bands' conductivity masses, averaged over each edge's carriers at 300 K", "program": "The DFT code and BoltzTraP2 26.3.1", "known_error": "In our tests against HSE06 with spin–orbit coupling, r²SCAN's mean masses were 8% off for the electrons of 12 semiconductors and 13% off for the holes of nine, which were mostly too light."}, "notes": ["A carrier's mass is the harmonic mean over directions.", "The distance to the next band is the least at one k-point, among the states within 0.1 eV of the edge.", "Spin–orbit coupling on its heavy atoms can change the masses markedly.", "Coordinates of k are in the reciprocal axes of the conventional cell.", "The remaining notes are on the crystal's structure and ground state.", "The gap in r²SCAN is typically 20 to 30% too narrow, by our tests."], "structure": {"cell": {"a": 6.709, "b": 5.802, "c": 5.372}, "sites": [["Mg", "2a", 0, 0.1748, 0], ["Mg", "4b", 0.2488, 0.6645, 0.9991], ["Hg", "2a", 0, 0.8349, 0.4976], ["O", "2a", 0, 0.2065, 0.3661], ["O", "2a", 0, 0.8409, 0.9268], ["O", "4b", 0.225, 0.3499, 0.8647]], "relaxed_in": "r²SCAN", "starting_structure": "a calculated one from the Alexandria database"}, "values": {"electron_mass_mₑ": 0.34, "electron_masses_by_direction_mₑ": {"along a": 0.31, "along c": 0.34, "along b": 0.37}, "electron_density_of_states_mass_mₑ": 0.33, "effective_density_of_conduction_states_at_300_K_per_cm3": 4.8e+18, "conduction_bottom_at": "Γ", "distance_to_the_next_conduction_band_eV": 2.14, "hole_mass_mₑ": 2.0, "hole_masses_by_direction_mₑ": {"along c": 0.76, "along a": 6.6, "along b": 23}, "hole_density_of_states_mass_mₑ": 7.4, "effective_density_of_valence_states_at_300_K_per_cm3": 5e+20, "valence_top_at": "zone-boundary point k = (0.5, 0, 0.5)", "distance_to_the_next_valence_band_eV": 0.0}, "ground_state": {"method": "r²SCAN", "program": "dft", "energy_above_hull_meV_per_atom": 128, "magnetic_order": "none"}, "notes_on_the_results": {"notes": ["Two bands meet at the valence top."]}, "run_times": {"this_property": ["r²SCAN single point with band energies, 2 runs (16 atoms, 48 k-points): 11 s (bands at 1 k-point) and 26 s (bands at 56 k-points) on 4 vCPUs (AMD EPYC).", "r²SCAN single point with band energies, 5 runs (16 atoms, 48 k-points): from 17 s (bands at 145 k-points) to 25 s (bands at 320 k-points) on 16 vCPUs (AMD EPYC), summing to 1.7 min.", "BoltzTraP2, band interpolation and Boltzmann transport (16 atoms, 7 bands, 685 irreducible k-points): 32 s on 4 vCPUs (AMD EPYC).", "Together these used 32 vCPU-minutes."]}}